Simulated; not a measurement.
{"formula": "CuMgScSe3", "space_group": "Cmcm", "property": "Bader charges", "method": {"name": "r²SCAN, with Bader's analysis of the density", "program": "our DFT code", "known_error": "In our tests on over 100 crystals, our DFT code's and VASP's mean charges of an element differed by 0.01 e in the median, and by about 0.3 e at most, in perchlorates, where our DFT code's match a calculation with all the electrons."}, "notes": ["A Bader charge is not an oxidation state: in a salt it's usually smaller, and in an alloy it also counts how the atoms share the space.", "Our own script averages the atoms' charges, and gives any maximum of the density on a bond between two like atoms of a non-metal or metalloid to those atoms.", "The remaining notes are on the crystal's structure and ground state.", "r²SCAN puts Cu's and Ag's filled d levels too high, so such a compound's gap is typically 0.6 to 1.1 eV too narrow, and can close."], "values": {"mean_charges_e": {"Cu": 0.27, "Mg": 1.7, "Sc": 1.78, "Se": -1.25}, "mean_basin_volumes_Å3": {"Cu": 13.4, "Mg": 6.8, "Sc": 10.8, "Se": 30.1}}, "structure": {"cell": {"a": 3.745, "b": 12.621, "c": 10.273}, "sites": [["Cu", "4c", 0, 0.48, 0.25], ["Mg", "4c", 0, 0.7694, 0.25], ["Sc", "4a", 0, 0, 0], ["Se", "4c", 0, 0.103, 0.25], ["Se", "8f", 0, 0.3584, 0.0719]], "relaxed_in": "r²SCAN", "starting_structure": "a calculated one from the Open Quantum Materials Database"}, "ground_state": {"method": "r²SCAN", "program": "our DFT code", "energy_above_hull_meV_per_atom": 109, "magnetic_order": "none"}, "run_times": {"this_property": ["Our DFT code, r²SCAN single point with Bader charges (12 atoms, 180 k-points): 37 s on 4 vCPUs (Intel Xeon)."]}}